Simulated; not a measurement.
{"formula": "AcRhPN", "space_group": "P4/nmm", "property": "relaxed structure and formation energy", "method": {"name": "r²SCAN", "program": "dft", "known_error": "On compounds other than oxides and halides in our tests, it missed measured formation enthalpies by 0.06 eV per atom and volumes by 1.6% on average. Its competing phases and elements may have used any of our builds."}, "notes": ["A learned potential took the relaxation's first steps, and DFT finished it. No distortion of lower symmetry was looked for, except any that an order of spins or orbitals brings, so the crystal may be unstable against one.", "In our tests the cohesive energies of 22 transition metals missed by 0.4 eV per atom on average, and a compound carries its elements' errors in proportion.", "The states at the Fermi level are averaged over about 0.1 eV.", "The formation energy is relative to fcc Ac, fcc Rh, black P (measured enthalpies usually start from red P or else from white P, which lies higher) and N₂ molecules.", "Our list of phases has no other structure of this formula, so none was compared.", "Actinium has no stable isotope, so this crystal is radioactive."], "values": {"formation_energy_eV_per_atom": -1.296, "energy_above_hull_meV_per_atom": 0, "cohesive_energy_eV_per_atom": 5.58, "band_gap_eV": 0.0, "states_at_fermi_level_per_eV_per_atom": 0.48, "unenhanced_sommerfeld_coefficient_mJ_per_K2_per_mol_of_atoms": 1.12, "density_g_per_cm3": 9.25, "volume_Å3_per_atom": 16.82, "magnetic_order": "none", "formation_energy_with_spin_orbit_eV_per_atom": -1.29, "band_gap_with_spin_orbit_eV": 0.0, "states_at_fermi_level_with_spin_orbit_per_eV_per_atom": 0.47, "dimensions_of_bonding": 3, "is_polar": false, "nearest_neighbours_Å": {"P–N": 1.7, "Rh–P": 2.38, "Ac–N": 2.6}, "neighbours": {"Ac": "5 N (1 at 2.60 and 4 at 2.84 Å), 4 P at 3.21 Å, 4 Rh at 3.43 Å and 8 Ac (4 at 3.98 and 4 at 4.01 Å) [1 more P at 4.06 Å]", "Rh": "4 P at 2.38 Å, 4 Rh at 2.83 Å and 4 Ac at 3.43 Å [RhP₄ tetrahedron, angles 107 to 115°]", "P": "1 N at 1.70 Å, 4 Rh at 2.38 Å and 4 Ac at 3.21 Å", "N": "1 P at 1.70 Å and 5 Ac (1 at 2.60 and 4 at 2.84 Å)"}, "lowest_mixture_of_other_formulas": [{"formula": "Ac3PN5", "space_group": "I4/mcm", "share_of_atoms": 0.45, "formation_energy_eV_per_atom": -1.304, "structure_is_from": "Alexandria"}, {"formula": "Rh2P", "space_group": "Fm-3m", "share_of_atoms": 0.3, "formation_energy_eV_per_atom": -0.844, "structure_is_from": "the Materials Project"}, {"formula": "AcRhP", "space_group": "I4_1md", "share_of_atoms": 0.15, "formation_energy_eV_per_atom": -1.305, "structure_is_by_analogy": true}, {"formula": "AcP", "space_group": "Fm-3m", "share_of_atoms": 0.1, "formation_energy_eV_per_atom": -1.75, "structure_is_by_analogy": true}], "energy_above_that_mixture_meV_per_atom": -85}, "structure": {"origin_choice": 2, "cell": {"a": 4.009, "c": 8.374}, "sites": [["Ac", "2c", 0.25, 0.25, 0.333], ["Rh", "2a", 0.75, 0.25, 0], ["P", "2c", 0.25, 0.25, 0.8476], ["N", "2c", 0.25, 0.25, 0.644]], "relaxed_in": "r²SCAN", "before_relaxation": {"source": "a calculated one from the Alexandria database", "space_group": "P4/nmm", "origin_choice": 2, "cell": {"a": 4.027, "c": 8.394}, "sites": [["Ac", "2c", 0.25, 0.25, 0.334], ["Rh", "2a", 0.75, 0.25, 0], ["P", "2c", 0.25, 0.25, 0.8463], ["N", "2c", 0.25, 0.25, 0.6431]]}}, "notes_on_the_results": {"notes": ["The values with spin–orbit coupling rest on a further run, with no atom moved. All the others leave it out. The coupling's change in the states at the Fermi level is only rough, above all near a band's edge, since its tetrahedra aren't corrected for the bands' curvature.", "The hull is built from a list of measured and predicted phases of these elements, in the same method. Most of those were relaxed by a learned potential and then loosely by DFT, which in a few left the potential's cell as it was. Where a further search of such a phase's structure and magnetic order ended lower and lowers the hull, that result counts.", "Through its 5 N, Ac shares edges with 8 Ac, and corners with 4 Ac (Ac–N–Ac 172°). That count leaves out Rh and P.", "The relaxed crystal is itself among the listed phases, one from Alexandria.", "Weak moments appear on a coarse mesh of k-points, but not on the finest."]}, "run_times": {"relaxation_and_ground_state": ["The learned potential PET-MAD, first guess at the structure, which DFT may not use (8 atoms): 16 s on 4 vCPUs (AMD EPYC).", "r²SCAN single point, 15 runs: from 8 s (8 atoms, 216 k-points, light settings) to 3.1 min (16 atoms, 108 k-points, spin-polarised, light settings) on 4 vCPUs (Intel Xeon), summing to 16 min.", "r²SCAN single point, 3 runs (16 atoms, spin-polarised, light settings): from 15 s (108 k-points) to 57 s (147 k-points) on 16 vCPUs, summing to 1.9 min.", "r²SCAN relaxation (8 atoms, 294 k-points, spin-polarised, 7 steps): 52 s on 16 vCPUs (Intel Xeon).", "r²SCAN single point with band energies (8 atoms, 384 k-points, bands at 160 k-points): 43 s on 4 vCPUs (Intel Xeon).", "r²SCAN single point with density of states (8 atoms, 128 k-points, 1,024-point k-mesh for the density of states): 27 s on 4 vCPUs (Intel Xeon).", "r²SCAN+SOC single point with density of states (8 atoms, 128 k-points, 1,024-point k-mesh for the density of states): 44 s on 16 vCPUs (Intel Xeon).", "Together these used 2.1 vCPU-hours."]}}